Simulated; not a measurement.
{"formula": "Na2TiSiS5", "space_group": "Cmc2_1", "property": "orbital make-up of the electronic states", "method": {"name": "r²SCAN, with Löwdin's projections of the states", "program": "our DFT code", "known_error": "In our tests on 61 crystals, our DFT code and VASP agreed within 0.05 eV on a centre and 1 point on a share nine times in ten, but another choice of orbitals often changes a share by 10 to 60% of itself, and typically moves a centre by 0.1 eV, or by 0.3 for an early metal's d and 0.7 for a metal's p."}, "notes": ["Our DFT code projects the states on free atoms' orbitals, made orthogonal by Löwdin's method, and our own script averages over energy, so counts and shares are approximate.", "A shell's centre is the mean energy of the middle 80% of its filled states, over all its element's atoms, and its marks are the means around their 10% and 90% points. Its count includes its share of the bonds, so a formally empty shell has one too.", "Energies are from the valence-band top, and states are counted down to −17 eV. A shell may have gaps between its marks, so its centre is a mean and needn't be a level. Weight in a distant band can pull a mark far out, and the centre too.", "The shares of the highest filled and the lowest empty state are means over any states that are degenerate with them. Those within 0.3 eV can differ, since a flatter band nearby can outweigh that state.", "The rest of the states lies in shells that aren't named, such as most elements' outer s, or in no orbital, as between the atoms. Most metals' empty p shells aren't projected on, so their neighbours' counts and shares take in part of that weight.", "The remaining notes are on the crystal's structure and ground state.", "The gap in r²SCAN is typically 20 to 30% too narrow, by our tests."], "values": {"filled_shells": {"Ti 3d": {"electrons_per_atom": 2.6, "centre_eV": -2.44, "lower_mark_eV": null, "upper_mark_eV": -1.0}, "Si 3p": {"electrons_per_atom": 2.2, "centre_eV": null, "lower_mark_eV": null, "upper_mark_eV": -3.0}, "S 3p": {"electrons_per_atom": 4.8, "centre_eV": -2.38, "lower_mark_eV": -4.8, "upper_mark_eV": -0.8}}, "shares_within_0.3_eV_of_the_valence_band_top_percent": {"S 3p": 91, "Ti 3d": 4, "Si 3p": 3, "the rest": 2}, "shares_within_0.3_eV_of_the_conduction_band_bottom_percent": {"Ti 3d": 79, "S 3p": 15, "the rest": 5}, "shares_of_the_highest_filled_state_percent": {"S 3p": 95, "Si 3p": 3, "the rest": 2}, "shares_of_the_lowest_empty_state_percent": {"Ti 3d": 81, "S 3p": 12, "the rest": 7}}, "structure": {"cell": {"a": 3.519, "b": 17.176, "c": 12.46}, "sites": [["Na", "4a", 0, 0.1122, 0], ["Na", "4a", 0, 0.1219, 0.3503], ["Ti", "4a", 0, 0.223, 0.628], ["Si", "4a", 0, 0.431, 0.2462], ["S", "4a", 0, 0.0509, 0.6398], ["S", "4a", 0, 0.2896, 0.0011], ["S", "4a", 0, 0.3083, 0.2702], ["S", "4a", 0, 0.3468, 0.6684], ["S", "4a", 0, 0.4911, 0.3871]], "relaxed_in": "r²SCAN", "starting_structure": "a calculated one from the Alexandria database"}, "ground_state": {"method": "r²SCAN", "program": "our DFT code", "energy_above_hull_meV_per_atom": 41, "magnetic_order": "none"}, "notes_on_the_results": {"notes": ["Part of Si 3p lies far down, among the s bands, which pull its lower mark down to −13.2 eV, and can pull its centre too, which comes out at −7.04 eV, so neither is given as a value.", "Part of Ti 3d lies far down, among the s bands, which pull its lower mark down to −7.0 eV, so that isn't given as a value."]}, "run_times": {"this_property": ["Our DFT code, r²SCAN single point with density of states (18 atoms, 147 k-points, 1,280-point k-mesh for the density of states): 2.0 min on 16 vCPUs (Intel Xeon)."]}}